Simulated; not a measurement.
{"formula": "Ba2Lu2O5", "space_group": "Ima2", "property": "Pockels effect", "method": {"name": "r²SCAN perturbation theory for χ⁽²⁾, the Raman tensors, the Born charges and the vibrations at Γ, in a clamped cell at 0 K and at low optical frequency", "program": "The DFT code, with our own scripts for combining those by Veithen, Gonze and Ghosez's formula", "known_error": "In our tests on ten bulk crystals with gaps over 1.5 eV in r²SCAN, a main entry was typically 16% from the measured one and 0.6 to 1.3 times it, but three or four times off against films of AlN and GaN, and other entries were rougher."}, "notes": ["r is in Voigt's notation, with x, y and z along a, b and c. Symmetry gives the entries that aren't listed, and all change sign in the inverted crystal.", "Each largest value is over all polarisations of the light and directions of the field. The field's sense, which isn't given, is the one that makes r positive, and its parts' signs follow that.", "A field E changes the refractive index n by −n³rE/2.", "The remaining notes are on the crystal's structure and ground state.", "The gap in r²SCAN is typically 20 to 30% too narrow, by our tests."], "caution": "The crystal's structure or ground state is in some doubt; see the notes after the results.", "values": {"largest_r_pm_per_V": 3.63, "largest_n3r_pm_per_V": 26.6, "largest_n3r_over_the_permittivity_along_the_field_pm_per_V": 1.33, "of_the_largest_r": {"light_polarised": "along c", "field": "along c", "electrons_part_pm_per_V": 0.85, "ions_part_pm_per_V": 2.78, "clamped_permittivity_along_the_field": 20.0, "vibrations_that_give_most": [{"frequency_cm-1": 71, "part_pm_per_V": 1.41, "kinetic_energy": "56% on Lu, 31% on Ba and 13% on O"}, {"frequency_cm-1": 114, "part_pm_per_V": 0.52, "kinetic_energy": "49% on Lu, 31% on Ba and 19% on O"}, {"frequency_cm-1": 88, "part_pm_per_V": 0.34, "kinetic_energy": "49% on Ba, 38% on Lu and 13% on O"}]}, "r_pm_per_V": {"r33": -3.63, "r13": 2.66, "r23": 1.38, "r51": 1.37, "r42": 0.74}, "electrons_parts_pm_per_V": {"r33": -0.85, "r13": 0.44, "r23": 0.43, "r51": 0.44, "r42": 0.44}, "ions_parts_pm_per_V": {"r33": -2.78, "r13": 2.22, "r23": 0.95, "r51": 0.93, "r42": 0.3}, "refractive_indices_for_light_polarised": {"along a": 1.947, "along b": 1.951, "along c": 1.941}}, "structure": {"cell": {"a": 16.55, "b": 6.312, "c": 6.132}, "sites": [["Ba", "8c", 0.1071, 0.0222, 0], ["Lu", "4a", 0, 0, 0.4933], ["Lu", "4b", 0.25, 0.5691, 0.0316], ["O", "4b", 0.25, 0.6412, 0.3651], ["O", "8c", 0.0113, 0.7456, 0.2461], ["O", "8c", 0.1373, 0.0642, 0.4721]], "relaxed_in": "r²SCAN", "starting_structure": "a calculated one from the Open Quantum Materials Database"}, "ground_state": {"method": "r²SCAN", "program": "dft", "energy_above_hull_meV_per_atom": 36, "magnetic_order": "none"}, "notes_on_the_results": {"notes": ["The electrons' response keeps r²SCAN's own gap, which is about 2.6 eV on its k-mesh, though a mesh can miss the band edges. The cell is clamped, as above its acoustic resonances, so the part that a piezoelectric strain adds is left out.", "The product n³r is largest for about the same light and field as r.", "The ratio of n³r to the clamped permittivity along the field is largest for about the same light and field as r.", "The remaining notes are on the crystal's structure and ground state.", "Another structure of this formula, one built by analogy in space group Pbam, lies 6 meV per atom below the crystal."]}, "run_times": {"this_property": ["r²SCAN DFPT Raman tensors and χ⁽²⁾ with their ground state (18 atoms, 4×4×4 k-mesh, further k-points of its own for the field's response): 1.7 min on 16 vCPUs (AMD EPYC).", "r²SCAN DFPT Γ-point phonons, permittivity and Born charges with their ground state (18 atoms, 72 k-points, further k-points of its own for the field's response): 98 s on 16 vCPUs (AMD EPYC).", "Together these used 53 vCPU-minutes."]}}